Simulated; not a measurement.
{"formula": "SiSe2", "space_group": "I-42d", "property": "Raman spectrum", "method": {"name": "harmonic modes at Γ, from force constants by displacements in r²SCAN+rVV10, and Born charges and Raman tensors by perturbation theory in r²SCAN, with Placzek's formula for a powder's areas at 532 nm and 300 K, off resonance", "program": "The DFT code, with our own scripts for the modes, their symmetries and their areas", "known_error": "In our tests on 40 insulators, half of 110 measured Raman lines were met within 1.4%, and nine in ten within 7%; the line of largest area was the one that is measured strongest in 8 of 10 crystals (whose spectra we took from memory), and no efficiency was set against a measured one."}, "notes": ["Strongest means of largest area. Widths aren't calculated, and a narrow line may stand taller.", "Only a few kinds of bond are examined in naming a mode's motion, so it may also stretch others.", "Stability away from Γ wasn't calculated.", "The remaining notes are on the crystal's structure and ground state.", "The gap in r²SCAN+rVV10 is typically 20 to 30% too narrow, by our tests."], "caution": "Some of these results are doubtful; see the notes after them.", "values": {"lines_allowed_by_symmetry": 9, "strongest_line_cm-1": 189, "strongest_line_percent_of_area": 60, "strongest_line_efficiency_1e-9_per_cm_per_sr": 2200, "total_efficiency_1e-9_per_cm_per_sr": 3700, "lines": [{"frequency_cm-1": 75, "symmetry": "E", "area_percent_of_strongest": 32, "kinetic_energy_and_motion": "Se 97%"}, {"frequency_cm-1": 132, "symmetry": "B2", "area_percent_of_strongest": 13, "kinetic_energy_and_motion": "Se 84%, Si 16%"}, {"frequency_cm-1": 151, "symmetry": "E", "area_percent_of_strongest": 13, "kinetic_energy_and_motion": "Se 82%, Si 18%"}, {"frequency_cm-1": 185, "symmetry": "B1", "area_percent_of_strongest": 6, "kinetic_energy_and_motion": "Se 89%"}, {"frequency_cm-1": 189, "symmetry": "A1", "area_percent_of_strongest": 100, "kinetic_energy_and_motion": "Se 100%"}, {"frequency_cm-1": 344, "symmetry": "B2", "area_percent_of_strongest": 2, "kinetic_energy_and_motion": "Si 69%, Se 31%; stretches Si–Se"}, {"frequency_cm-1": 391, "symmetry": "E", "area_percent_of_strongest": "<1", "kinetic_energy_and_motion": "Si 80%, Se 20%; stretches Si–Se"}, {"frequency_cm-1": 401, "symmetry": "B1", "area_percent_of_strongest": "<1", "kinetic_energy_and_motion": "Si 89%; stretches Si–Se"}, {"frequency_cm-1": 450, "symmetry": "E", "area_percent_of_strongest": "<1", "kinetic_energy_and_motion": "Si 85%, Se 15%; stretches Si–Se"}], "optical_modes_by_where_symmetry_allows_them": {"Raman": "A1 + 2B1", "Raman and infrared": "2B2 + 4E", "neither Raman nor infrared": "2A2"}, "mean_electronic_permittivity": 5.98}, "structure": {"cell": {"a": 5.784, "c": 9.17}, "sites": [["Si", "4a", 0, 0, 0], ["Se", "8d", 0.2334, 0.25, 0.125]], "relaxed_in": "r²SCAN+rVV10", "starting_structure": "a calculated one from the Alexandria database"}, "ground_state": {"method": "r²SCAN+rVV10", "program": "dft", "energy_above_hull_meV_per_atom": 0, "magnetic_order": "none"}, "notes_on_the_results": {"notes": ["In the vibration at 189 cm⁻¹, with the largest move of an atom taken as 0.1 Å, the first-order changes of length include +0.06 Å for Si–Se (2.29 Å long).", "With a least direct gap of only 2.81 eV in r²SCAN+rVV10, the Raman strengths are rough, and in our test a gap of 1.2 eV gave ZnO the wrong strongest line. They grow fast as a gap narrows, so any error in the gap shows in them, and a laser of 2.33 eV that is near the real gap, or above it, gives other strengths, by resonance.", "Polar modes are given at their transverse frequencies, with only the Raman area that is scattered within about 15 cm⁻¹ of those. Their longitudinal and oblique waves scatter at other frequencies, up to 467 cm⁻¹, and are left out of the lines, the total and the shares."]}, "run_times": {"this_property": ["r²SCAN+rVV10 finite-difference Γ-point phonons with their ground state (6 atoms, 5×5×5 k-mesh): 29 s on 16 vCPUs (Intel Xeon).", "r²SCAN DFPT permittivity and Born charges with their ground state (6 atoms, 5×5×5 k-mesh, further k-points of its own for the field's response): 22 s on 4 vCPUs (Intel Xeon).", "r²SCAN DFPT Raman tensors and χ⁽²⁾ with their ground state (6 atoms, 4×4×4 k-mesh, further k-points of its own for the field's response): 47 s on 16 vCPUs (Intel Xeon).", "Together these used 22 vCPU-minutes."]}}